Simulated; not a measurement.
{"formula": "SrHf0.625Sn0.375O3", "space_group": "I4/mcm", "property": "random alloy", "of": {"alloy": "SrHf1-xSnxO3", "x": 0.375}, "method": {"name": "r²SCAN on a special quasirandom cell of 120 atoms, at 0 K and without the entropy of mixing; the gap is HSE06's without spin–orbit coupling, self-consistent on one k-point, plus what a dense mesh adds in the end members, and with degenerate band edges averaged", "program": "The DFT code, and icet 4.0 for the arrangement", "known_error": "We have no test on such alloys, and in our tests on seven alloys with a gap and no moments, whose interaction parameters were between 0 and 0.25 eV, those lay 0.03 eV from measured or fitted values on average, usually above."}, "notes": ["The distances are means over each shared site's 6 nearest atoms in the structure that is given, and leave out any bond that the cell has formed since."], "caution": "Some of these results are doubtful; see the notes after them.", "structure": {"cell": {"a": 5.755, "c": 8.167}, "sites": [["Sr", "4b", 0, 0.5, 0.25], [{"Hf": 0.625, "Sn": 0.375}, "4c", 0, 0, 0], ["O", "4a", 0, 0, 0.25], ["O", "8h", 0.212, 0.712, 0]], "relaxed_in": "r²SCAN", "starting_structure": "one between the relaxed SrHfO3 and SrSnO3, both begun in the structure of SrHfO3, which is a calculated one from the Materials Project"}, "values": {"band_gap_eV": null, "end_members_gaps_in_this_structure_eV": {"SrHfO3": 5.72, "SrSnO3": 3.49}, "mixing_energy_meV_per_atom": -10.1, "interaction_parameter_eV_per_shared_site": -0.216, "formation_energy_eV_per_atom": -3.216, "density_g_per_cm3": 7.16, "volume_Å3_per_atom": 13.53, "volume_above_vegards_law_percent": 0.1, "mean_lengths_of_the_given_structures_bonds_Å": {"Hf–O": 2.07, "Sn–O": 2.06}}, "ground_state": {"method": "r²SCAN", "program": "dft", "energy_above_hull_meV_per_atom": 6}, "notes_on_the_results": {"notes": ["The cell didn't keep the structure that is given, since the atoms of one kind of site moved 0.32 Å together, so its values are those of a distorted form.", "Its gap in HSE06 has no value. Taken as they stand, this cell's levels give 5.34 eV, but that is 0.5 eV above the line between the end members' gaps, which may come from a distortion that they weren't free to make, or from so small a cell's lack of the clusters that would narrow it.", "By a learned potential, SrHfO3 would distort in this structure and gain 4 meV per atom. Its energy and volume leave that out, while the alloy's cell was free to distort, so the mixing energy may be too low, and the departure from Vegard's law may be the distortion's.", "By a learned potential, SrSnO3 would distort in this structure and gain 4 meV per atom. Its energy and volume leave that out, while the alloy's cell was free to distort, so the mixing energy may be too low, and the departure from Vegard's law may be the distortion's.", "Among measured and predicted phases the hull is of Sr2HfSnO6 (P2_1/c) and Sr4Hf3SnO12 (P-1), and lies 16 meV per atom below the end members in this structure, from which the mixing energy is taken.", "The structure is the supercell's average, in SrHfO3's symmetry, and the atoms lie up to 0.36 Å from its sites. A learned potential took the relaxation's first steps, and DFT finished it.", "The formation energy is relative to fcc Sr (ferromagnetic in r²SCAN, unlike the real metal; the moments lower that metal by about 8 meV per Sr atom), hcp Hf, grey Sn and O₂ molecules."]}, "run_times": {"this_property": ["r²SCAN single point, 3 runs (10 atoms): from 6 s (75 k-points) to 22 s (75 k-points, spin-polarised) on 4 vCPUs, summing to 44 s.", "r²SCAN relaxation (10 atoms, 75 k-points, 5 steps): 9 s on 4 vCPUs (Intel Xeon Platinum 8488C).", "r²SCAN single point with band energies, 2 runs (10 atoms, 75 k-points): 4 s (bands at 17 k-points) and 6 s (bands at 60 k-points) on 4 vCPUs (AMD EPYC 9R45).", "r²SCAN+SOC single point with band energies, 2 runs (10 atoms, 75 k-points): 19 s (bands at 10 k-points) and 26 s (with a search for the band edges over many further k-points) on 4 vCPUs (Intel Xeon).", "The learned potential PET-MAD, first guess at the structure, which DFT may not use (10 atoms): 11 s on 4 vCPUs (AMD EPYC).", "r²SCAN single point, 5 runs (10 atoms): from 7 s (75 k-points, spin-polarised) to 11 s (7×7×7 k-mesh) on 4 vCPUs (AMD EPYC), summing to 41 s.", "r²SCAN relaxation, 2 runs (10 atoms, 75 k-points, 5 steps): 8 s each on 4 vCPUs (AMD EPYC).", "r²SCAN relaxation (120 atoms, 2×2×2 k-mesh, 6 steps): 1.9 min on 16 vCPUs (AMD EPYC).", "r²SCAN single point with band energies, 4 runs (10 atoms): from 6 s (12 k-points, bands at 4 k-points) to 10 s (75 k-points, bands at 64 k-points) on 4 vCPUs (AMD EPYC), summing to 30 s.", "r²SCAN single point with band energies (120 atoms, 1 k-point, bands at 11 k-points): 55 s on 16 vCPUs (AMD EPYC).", "The learned potential PET-MAD, relaxations of the shaken end members, with the choice of their supercell (120 atoms): 5.8 min on 4 vCPUs (AMD EPYC).", "HSE06 single point with band energies, 4 runs (10 atoms, bands at 4 k-points): from 12 s to 16 s (both of those: 75 k-points) on 16 vCPUs (AMD EPYC), summing to 56 s.", "icet and the learned potential PET-MAD, search for a special quasirandom structure, and its relaxation to start DFT from (120 atoms): 1.9 min on 4 vCPUs (AMD EPYC).", "r²SCAN+SOC single point with band energies, 2 runs (10 atoms, 12 k-points, bands at 4 k-points): 13 to 15 s each on 4 vCPUs (AMD EPYC).", "r²SCAN+SOC single point with band energies (120 atoms, 1 k-point, bands at 2 k-points): 1.7 min on 16 vCPUs (AMD EPYC).", "HSE06 single point with unfolded bands (120 atoms, 1 k-point, bands at 4 k-points): 74 min on 16 vCPUs (AMD EPYC).", "Together these used 22 vCPU-hours.", "Of these, the runs added for a random alloy's supercell (methods run: r²SCAN, a learned potential, HSE06, r²SCAN+SOC) used 22 vCPU-hours.", "A calculation may also rest on runs that weren't added for it.", "Its runs, timed or not, include those on its pure end members."]}}